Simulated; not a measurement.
{"formula": "Tl2ZrBr2Cl4", "space_group": "C2/m", "property": "relaxed structure and formation energy", "method": {"name": "r²SCAN+rVV10", "program": "our DFT code"}, "notes": ["The values with spin–orbit coupling rest on a further run, with no atom moved. All the others leave it out. In our tests on six compounds, our DFT code and VASP differed by 0.01 eV per atom on average in the coupling's effect on the formation energy.", "The hull is built from a list of measured and predicted phases of these elements, in the same method. Most of those were relaxed by a learned potential and then loosely by DFT, which in a few left the potential's cell as it was.", "In our tests the cohesive energies of 22 transition metals missed by 0.4 eV per atom on average, and a compound carries its elements' errors in proportion.", "Without spin–orbit coupling, which lowers free atoms of Tl, Pb, Bi and Po, the cohesive energy is too high.", "Our list of phases has no other structure of this formula, so none was compared.", "The gap of a halide in r²SCAN+rVV10 is typically 25 to 35% too narrow, by our tests."], "values": {"formation_energy_eV_per_atom": -1.667, "energy_above_hull_meV_per_atom": 2, "cohesive_energy_eV_per_atom": 3.77, "band_gap_eV": 3.27, "gap_is_direct": false, "least_direct_gap_eV": 3.39, "density_g_per_cm3": 5.13, "volume_Å3_per_atom": 28.8, "magnetic_order": "none", "formation_energy_with_spin_orbit_eV_per_atom": -1.624, "band_gap_with_spin_orbit_eV": 3.22, "least_direct_gap_with_spin_orbit_eV": 3.35, "dimensions_of_bonding": 3, "is_polar": false, "nearest_neighbours_Å": {"Zr–Cl": 2.46, "Zr–Br": 2.64, "Tl–Cl": 3.34}, "neighbours": {"Tl": "8 Cl (4 at 3.34 to 3.35 and 4 at 3.84 to 3.90 Å) and 4 Br (1 at 3.36, 2 at 3.55 and 1 at 3.74 Å)", "Zr": "4 Cl at 2.46 Å and 2 Br at 2.64 Å [ZrCl₄Br₂ octahedron]", "Br": "1 Zr at 2.64 Å and 1 Tl at 3.36 Å (Zr–Br–Tl 96°)", "Cl": "1 Zr at 2.46 Å and 4 Tl (2 at 3.34 to 3.35 and 2 at 3.84 to 3.90 Å)"}, "lowest_mixture_of_other_formulas": [{"formula": "Tl2ZrCl6", "space_group": "P2_1/c", "share_of_atoms": 0.667, "formation_energy_eV_per_atom": -1.823, "structure_is_from": "Alexandria"}, {"formula": "Tl2ZrBr6", "space_group": "P2_1/c", "share_of_atoms": 0.333, "formation_energy_eV_per_atom": -1.362, "structure_is_from": "Alexandria"}], "energy_above_that_mixture_meV_per_atom": 2}, "structure": {"cell": {"a": 12.656, "b": 7.02, "c": 7.097, "beta": 124.69}, "sites": [["Tl", "4i", 0.2464, 0, 0.7703], ["Zr", "2a", 0, 0, 0], ["Br", "4i", 0.2515, 0, 0.3029], ["Cl", "8j", 0.0235, 0.2466, 0.78]], "relaxed_in": "r²SCAN+rVV10", "before_relaxation": {"source": "a calculated one from the Alexandria database", "space_group": "C2/m", "cell": {"a": 12.934, "b": 7.248, "c": 7.64, "beta": 124.1}, "sites": [["Tl", "4i", 0.2479, 0, 0.7706], ["Zr", "2a", 0, 0, 0], ["Br", "4i", 0.2398, 0, 0.3199], ["Cl", "8j", 0.0452, 0.2416, 0.8202]]}}, "notes_on_the_results": {"notes": ["DFT reaches this structure both by itself and after a learned potential has taken the relaxation's first steps. No distortion of lower symmetry was looked for, except any that an order of spins or orbitals brings, so the crystal may be unstable against one.", "Through its 4 Br and 8 Cl, Tl shares faces with 6 Tl and 4 Zr, and corners with 12 Tl. Through its 2 Br and 4 Cl, Zr shares faces with 8 Tl.", "The formation energy is relative to hcp Tl, ω-Zr (lower in r²SCAN+rVV10 than its usual form), solid Br₂ and Cl₂ molecules.", "No moments survive from a start with parallel spins.", "The band gap is indirect, from a point near k = (0.33, 0.47, −0.33) to Γ. The least direct gap lies at a point near k = (0.26, 0.28, −0.24). Here k is in the reciprocal axes of the conventional cell."], "on_the_method": {"known_error": "On compounds with a large volume per atom in our tests, it missed measured formation enthalpies by 0.06 eV per atom and volumes by 1.7% on average. Its competing phases and elements may have used any of our builds. Put on one zero, their energies agreed within 0.13 meV per atom in nine of ten, but about one magnetic run in fifty ended in another state."}}, "run_times": {"relaxation_and_ground_state": ["The learned potential PET-MAD, first guess at the structure, which DFT may not use (9 atoms): 10 s on 4 vCPUs (AMD EPYC).", "Our DFT code, r²SCAN+rVV10 single point, 3 runs (9 atoms): from 10 s to 22 s (both of those: 36 k-points, spin-polarised) on 4 vCPUs (Intel Xeon), summing to 42 s.", "Our DFT code, r²SCAN+rVV10 relaxation, 2 runs (9 atoms): 10 s (36 k-points, 7 steps) and 10 s (144 k-points, 2 steps) on 16 vCPUs (Intel Xeon).", "Our DFT code, r²SCAN+rVV10 relaxation, 2 runs (9 atoms, 3×3×3 k-mesh, 5 steps): 11 to 20 s each on 4 vCPUs (Intel Xeon).", "Our DFT code, r²SCAN+rVV10 single point with band energies, 2 runs (9 atoms, 48 k-points): 10 s (bands at 51 k-points) and 11 s (bands at 88 k-points) on 16 vCPUs (Intel Xeon).", "Our DFT code, r²SCAN+rVV10 single point with band energies (9 atoms, 48 k-points, bands at 48 k-points): 20 s on 4 vCPUs (Intel Xeon).", "Our DFT code, r²SCAN+rVV10+SOC single point with band energies (9 atoms, 3×3×3 k-mesh, bands at 14 k-points): 4 s on 16 vCPUs (AMD EPYC).", "Together these used 19 vCPU-minutes."]}}